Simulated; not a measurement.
{"step": "CHNH2* → CNH2* + H*", "face": "ScSi(010)", "about": "Part of a network of reactions for the thermal atomic layer deposition of ScSi on itself. The slab was cut from the crystal at rev-vdW-DF2's lattice (a = 3.975, b = 9.870, c = 3.658 Å), and is 7.6 Å thick, with its lowest 50% of atoms held and Sc and Si outermost. In rev-vdW-DF2 it had the lowest surface energy of 26 endings of 9 low-index faces that aren't polar, each in its smallest cell, at chemical potentials midway between those of the film's equilibria with its two neighbouring solids. In rev-vdW-DF2's tests of this slab with Cl, CO and an adatom, a finer k-mesh than the energies' moved an energy of adsorption by up to 0.01 eV (0.6%), a wider cell (where the site was the same) by 0.007 eV (0.3%), and more held layers by 0.02 eV (1.1%), where the percentages are of those energies' mean size. Its low work function can bring the program's warning of density in the vacuum, but 7.5 Å more vacuum moved the energies of HN(CH₃)₂, CH₃ and Br by at most 0.001 eV (0.1% of their binding).", "method": "Plane-wave PAW DFT in our DFT code. rev-vdW-DF2 made the structures and vibrations, from starts that learned potentials proposed, and r²SCAN+rVV10, optB88-vdW and RPBE are single points on those structures. optB88-vdW is close kin to rev-vdW-DF2, so their agreement shows little, and RPBE has no dispersion, so it binds large fragments too weakly. A star marks what is adsorbed. Each fragment is alone in its cell on a clean face, where a film that grows is crowded and rough. Energies are electronic, with no zero-point energy unless they say so. The slab is Sc32Si32, with its lowest 32 atoms held, in a cell of 1.16 nm² by 22.5 Å, with a dipole correction. Its k-mesh is 2×2 shifted for structures and 3×3 for energies, which are extrapolated from a Gaussian smearing of 0.2 eV. Each energy had a search for lower electronic states. rev-vdW-DF2's also tested for a magnet, and the other methods have spin only where it found one. Wavenumbers are with the slab held still, so by the reduced mass the stretch of a bond to one of its atoms is too low, by up to about half where that atom is much the lighter. Reactants and products are each at their lowest found, and apart, from runs that aren't among those timed here. Atoms count as bonded within 1.22 times the sum of their covalent radii plus 0.1 Å, and hollows of different stacking aren't told apart.", "search": "The learned potential PET-MAD began 18 scans and 40 guesses with the bonds half made, and refined the lowest, which it also tried at 24 other places. Another learned potential climbed from 32 copies of the lowest tops. DFT tried 4 of the lowest paths, and a lower one may exist. Moves between sites and conformers are taken to be faster than the step. One calculator jumped between all these structures, which is the likely cause of any warning on its trajectory's energy.", "known_errors": ["Against 15 barriers of small molecules on Ru, Rh, Ir and NiAl, derived from measurements (three are those of functionals that match molecular beams, one of them RPBE), the mean absolute error was 0.41 eV (46% of the mean size) in rev-vdW-DF2, 0.50 (55%) in r²SCAN+rVV10, 0.35 (39%) in optB88-vdW and 0.16 (18%) in RPBE. On average rev-vdW-DF2 put the 7 from the gas 0.56 eV (77%) too low, the 5 splittings on the surface 0.29 eV (31%) too low and the 3 recombinations 0.28 eV (22%) too high. In rev-vdW-DF2, 29 differences between them of over 0.2 eV (0.87 on average) were 58% off, and 86% had the right sign. So rev-vdW-DF2 missed our pass mark (0.2 eV and 25%, with differences under 50% off and 85% right in sign). RPBE met it. Trends between faces are barely tested. No measured case had a halogen, a precursor or a large ligand, or was on Mo or a silicide.", "A random 162 steps were searched again on PET-MAD alone, about three times as hard and from another seed. In rev-vdW-DF2 its top was over 0.1 eV lower (about 14% of a typical barrier) in 24, and that much higher in 11. Only 10 of the lower ones were converged saddles that lead to the products, and those were at most 0.5 eV lower.", "As a test of the program alone, VASP made r²SCAN+rVV10 single points on the same structures for 1099 steps of smaller fragments without spin. Its barriers differed from our DFT code's by a mean 0.004 eV (0.6% of their mean size), and by at most 0.03."], "outcome": "The top is a saddle that was converged on DFT's forces, with a negative curvature along its mode. DFT relaxations from its two sides gave the structures before and after it. Those could stop at 0.05 eV/Å, so either may be a shelf and no true minimum.", "top_above_the_reactants_eV": {"rev-vdW-DF2": 0.91, "r²SCAN+rVV10": 1.0, "optB88-vdW": 0.93, "RPBE": 1.04, "range": "0.13 eV, 13% of their mean size (0.09 eV without RPBE)"}, "reaction_energy_eV": {"rev-vdW-DF2": -0.07, "r²SCAN+rVV10": -0.06, "optB88-vdW": -0.08, "RPBE": 0.04, "range": "0.12 eV, of values near zero (0.02 eV without RPBE)", "signs": "differ, but only by RPBE's"}, "rates": {"about": "By transition-state theory, at kT/h over the highest in free energy of the top and the two sides, with no tunnelling, diffusion or count of equivalent paths. Where two fragments meet, a constant is per site, and is to be multiplied by both coverages. The adsorbate's atoms vibrate harmonically on a rigid slab, with imaginary modes and those under 50 cm⁻¹ raised to that, which understates the entropy of what is loosely bound.", "°C": [200, 300, 400], "forward": {"rev-vdW-DF2_zero_point_change_to_the_top_eV": -0.17, "rev-vdW-DF2_prefactor_over_the_top_at_300_°C_per_s": "5.1e+12", "log10_rate_constant_per_s": {"rev-vdW-DF2": [4.8, 6.2, 7.2], "r²SCAN+rVV10": [3.8, 5.4, 6.6], "optB88-vdW": [4.5, 6.0, 7.0], "RPBE": [3.4, 5.1, 6.3], "range": [1.4, 1.1, 0.9], "range_without_RPBE": [1.0, 0.8, 0.6]}}, "backward": {"rev-vdW-DF2_zero_point_change_to_the_top_eV": -0.05, "rev-vdW-DF2_prefactor_over_the_top_at_300_°C_per_s": "1.4e+13", "log10_rate_constant_per_s": {"rev-vdW-DF2": [3.1, 4.9, 6.2], "r²SCAN+rVV10": [2.3, 4.3, 5.6], "optB88-vdW": [2.7, 4.6, 5.9], "RPBE": [2.9, 4.8, 6.1], "range": [0.8, 0.6, 0.6], "range_without_RPBE": [0.8, 0.6, 0.6]}}}, "in_rev-vdW-DF2": {"apart": {"CHNH2*": "C to 2 Sc and 1 Si; N to 1 Sc", "CNH2*": "C to 2 Sc and 2 Si; N to 1 Sc", "H*": "H to 2 Sc"}, "along_the_path": {"before": {"eV_against_the_top_on_the_structures_mesh": -0.83, "parting_C1–H2_Å": 1.12, "bonded": "C to 1 Sc and 1 Si; N to 1 Sc"}, "top": {"eV_against_the_top_on_the_structures_mesh": 0.0, "parting_C1–H2_Å": 1.63, "bonded": "C to 3 Sc and 1 Si; H to 1 Sc; N to 1 Sc"}, "after": {"eV_against_the_top_on_the_structures_mesh": -0.86, "parting_C1–H2_Å": 2.88, "bonded": "C to 2 Sc and 1 Si; H to 2 Sc; N to 1 Sc"}}, "at_the_top": {"bonds_to_the_slab_Å": {"C1–Si(s)": [1.9], "C1–Sc(s)": [2.29, 2.63, 2.8], "H2–Sc(s)": [2.05], "N3–Sc(s)": [2.31]}, "own_bonds_Å": {"C1–N3": 1.48, "N3–H4": 1.03, "N3–H5": 1.02}, "bader_charge_e": -1.79, "bader_charges_e": {"C1": -0.97, "H2": -0.41, "N3": -1.07, "H4": 0.31, "H5": 0.35}, "work_function_eV": {"clean": 2.93, "with_it": 2.89}, "d_band_centre_of_the_bonded_atoms_when_clean_eV": 1.38, "largest_move_of_a_slab_atom_Å": 0.4, "wavenumbers_cm-1": "1041i 174 200 310 348 471 493 653 854 1008 1107 1239 1566 3143 3370", "structure_Å": "C1 0.00 0.00 1.03; H2 -1.12 1.13 1.37; N3 1.03 0.53 1.95; H4 0.82 1.47 2.34; H5 1.14 -0.10 2.75; Si(s) -0.08 0.47 -0.81; Sc(s) 2.43 0.43 0.12; Sc(s) -2.61 0.47 0.13; Sc(s) 0.04 -2.08 0.07"}}, "run_times": ["a search for a fragment's poses with the learned potential PET-MAD (69 atoms): 173 s on 16 vCPUs (AMD EPYC).", "a search for a step's saddles with the learned potential PET-MAD (69 atoms): 391 s on 16 vCPUs (AMD EPYC).", "rev-vdW-DF2 search for a saddle and its ends in our DFT code, with the learned potential PET-MAD choosing the steps, 2 runs (69 atoms): 637 to 1,061 s each on 16 vCPUs (Intel Xeon).", "rev-vdW-DF2 relaxation of a slab in our DFT code (64 atoms): 66 s on 16 vCPUs (Intel Xeon).", "rev-vdW-DF2 single point on a slab in our DFT code, with a search for lower electronic states, 3 runs (64 to 69 atoms): 38 to 872 s each on 16 vCPUs (AMD EPYC, Intel Xeon).", "r²SCAN+rVV10 single point on a slab in our DFT code, with a search for lower electronic states, 2 runs (64 to 69 atoms): 211 to 267 s each on 16 vCPUs (Intel Xeon).", "optB88-vdW single point on a slab in our DFT code, with a search for lower electronic states, 2 runs (64 to 69 atoms): 41 to 47 s each on 16 vCPUs (AMD EPYC).", "RPBE single point on a slab in our DFT code, with a search for lower electronic states, 2 runs (64 to 69 atoms): 60 to 81 s each on 16 vCPUs (Intel Xeon).", "searches for saddles and their ends with a learned potential, and not DFT (69 atoms): 14 s on one shared H100.", "rev-vdW-DF2 force constants of an adsorbate by finite differences in our DFT code (69 atoms): 370 s on 16 vCPUs (AMD EPYC)."]}